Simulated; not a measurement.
{"formula": "YbTe", "space_group": "Fm-3m", "property": "the thermal expansion, the Grüneisen parameter, and the volume and bulk modulus when warm", "method": {"name": "quasi-harmonic phonons, starting from the crystal as relaxed in r²SCAN+rVV10", "program": "The DFT code; the learned potential PET-OMat", "settings": {"functional": "r2SCAN", "axes": false}, "run_in": "r²SCAN+rVV10", "by_quantity": ["bulk modulus: r²SCAN+rVV10, Reuss's bound at 300 K", "Grüneisen parameter, linear thermal expansion: r²SCAN+rVV10, quasi-harmonic to first order, at 300 K", "heat capacity: r²SCAN+rVV10, quasi-harmonic to first order, at constant pressure, with the electrons' part, if any, at 300 K", "mean linear thermal expansion: r²SCAN+rVV10, quasi-harmonic to first order"], "in_general": "Phonons at a few wavevectors are calculated with the crystal pulled and pushed, after relaxing it in the chosen functional. Grüneisen's relation gives the expansion, at the volume of 0 K. Further anharmonicity and magnetic disorder are left out. For 50 simple crystals at 300 K, PBEsol and r²SCAN were typically 5–10% off measurement, and one time in ten a quarter off (Adachi, 2009; Corruccini and Gniewek, 1961; others). The DFT code gives the forces and stresses. Our own scripts take the compliance and the phonons by finite differences, and sum over the modes. Learned potentials, on structures that they relaxed, usually guide the choice of wavevectors and swelling.", "caveats": ["Learned potentials only chose its wavevectors and screened its stability.", "Here the full approximation takes each frequency as a straight line in the strain. In our test on seven cubic crystals, a fifth to a third of its rise over the first-order value came from that simplification.", "This first-order formula was chosen here over the full quasi-harmonic one because it matched measured expansions better, and this crystal may have been among those compared."]}, "values": {"mean_linear_thermal_expansion_at_300_K_by_r²SCAN+rVV10_in_10⁻⁶/K": 14.3, "mean_linear_thermal_expansion_from_300_to_1000_K_by_r²SCAN+rVV10_in_10⁻⁶/K": 14.2, "mean_Grüneisen_parameter_at_300_K_by_r²SCAN+rVV10": 1.41, "thermal_pressure_coefficient_at_300_K_by_r²SCAN+rVV10_in_MPa/K": 1.93, "Reuss_bulk_modulus_at_300_K_by_r²SCAN+rVV10_in_GPa": "43.4 (and 45.6 at 0 K without vibrations)", "heat_capacity_at_constant_pressure_at_300_K_by_r²SCAN+rVV10_in_J/(K·mol_of_atoms)": 25.4, "volume_at_300_K_with_vibrations_by_r²SCAN+rVV10_in_Å³_per_atom": "30.58 (and 30.17 without them)", "mean_linear_thermal_expansion_at_300_K_in_the_full_quasi-harmonic_approximation_by_r²SCAN+rVV10_in_10⁻⁶/K": 15.4, "share_of_the_positive_part_of_the_expansion_at_300_K_that_modes_with_a_negative_Grüneisen_parameter_cancel_by_r²SCAN+rVV10_in_%": 0}, "structure": {"cell": {"a": 6.226}, "sites": [["Yb", "4a", 0, 0, 0], ["Te", "4b", 0.5, 0.5, 0.5]], "relaxed_in": "r²SCAN+rVV10", "starting_structure": "a measured one from the Crystallography Open Database"}, "notes_on_the_results": {"notes": ["Thermal expansion, quasi-harmonic to first order, in the DFT code with r²SCAN+rVV10. The phonons are frozen waves at 5 special wavevectors, in supercells of up to 8 atoms, with the crystal pulled and pushed by up to 0.8%. The wavevectors were chosen by the learned potential PET-OMat, which gives 12.5 × 10⁻⁶/K for the mean coefficient, on a structure that the potential relaxed and DFT didn't. In our tests such a set typically missed a denser one's mean coefficient by 1%, and one time in ten by 4%.", "At 300 K the mean linear coefficient is 14.3 × 10⁻⁶/K. The mean coefficient is 12.2 at 100 K, 14.0 at 200 K, 14.3 at 400 K, 14.3 at 500 K, 14.2 at 700 K and 13.9 at 1000 K, and averages 14.2 from 300 to 1000 K. By 1300 K its mean length has changed by over 1.7%, beyond which this first-order theory isn't trusted. At face value, and if the crystal stays solid, it gives 13.7 at 1300 K. The modes and the stiffness are kept as at 0 K, so a real crystal's coefficient usually rises further when hot.", "At 300 K the coefficient is the mean Grüneisen parameter, 1.41, times the heat capacity, 1.37 J/(K cm³), over three times the bulk modulus, 45.0 GPa by Reuss's bound, all at the volume that zero-point motion gives at 0 K. The first two multiply to the thermal pressure coefficient, by which the pressure rises at fixed volume: 1.93 MPa/K. The full quasi-harmonic approximation, which lets the crystal soften as it swells, gives 15.4 × 10⁻⁶/K, which is no surer. Here the full approximation takes each frequency as a straight line in the strain. In our test on seven cubic crystals, a fifth to a third of its rise over the first-order value came from that simplification.", "The lowest third of the modes, at 57 cm⁻¹ on average and with 71% of their kinetic energy on Yb, have a Grüneisen parameter of 0.91, and add 3.1 × 10⁻⁶/K to the mean coefficient. For the middle third (100 cm⁻¹, 53% on Yb) those are 1.67 and 5.5, and for the highest (127 cm⁻¹, 74% on Te) 1.81 and 5.9. In our test, a finer set of wavevectors typically moved such a parameter by under 0.1, but by up to 0.4, and a frequency by up to 6%. The electrons add −0.3 × 10⁻⁶/K to the mean coefficient. No mode at these wavevectors has a negative Grüneisen parameter.", "Zero-point motion changes the static crystal's volume by +0.33%, and warming to 300 K by a further +1.03%, which makes 30.58 Å³ per atom. That takes the bulk modulus from the static crystal's 45.6 GPa to 43.4. The heat capacity at 300 K is 24.9 J/(K·mol of atoms) at constant volume, and 25.4 at constant pressure. Of each, 0.4 is the electrons'.", "The calculated modes' frequencies follow, in cm⁻¹ at the volume of 0 K, with each one's Grüneisen parameter under an even pressure in brackets. At q = (1/4, 1/4, 1/4), which stands for 12.5% of the zone: 2 × 51 (1.82), 64 (1.19), 2 × 118 (1.96), 133 (1.44). At q = (1/2, 0, 0), which stands for 12.5% of the zone: 2 × 35 (0.19), 84 (1.93), 118 (1.32), 2 × 126 (2.04). At q = (3/4, 1/4, 1/4), which stands for 37.5% of the zone: 62 (1.37), 67 (1.26), 77 (0.79), 119 (1.96), 124 (1.93), 130 (1.69). At q = (1/2, 1/2, 0), which stands for 25.0% of the zone: 48 (0.11), 78 (2.11), 96 (1.52), 107 (1.74), 121 (1.33), 129 (2.01). At W, which stands for 12.5% of the zone: 2 × 55 (0.23), 89 (1.76), 115 (1.58), 2 × 132 (1.97). Here q is in the reciprocal axes of the conventional cell.", "In DFT the crystal is stable at the wavevectors that were calculated, near the volume that zero-point motion gives it, and hasn't been tested elsewhere. The electrons are smeared by 0.25 eV, which can hide an instability that comes from states near the Fermi level. The crystal is stable throughout the zone in the learned potential PET-OMat, on a structure that the potential relaxed and DFT didn't. Left out are defects, melting and other changes of phase, and any anharmonicity beyond the modes' shift with strain. Yb keeps one valence at every temperature here, though in some real metals that changes, and the volume with it."], "on_the_method": {"caveats": ["The wavevectors were chosen by the learned potential PET-OMat, which gives 12.5 × 10⁻⁶/K for the mean coefficient, on a structure that the potential relaxed and DFT didn't. In our tests such a set typically missed a denser one's mean coefficient by 1%, and one time in ten by 4%.", "For the middle third (100 cm⁻¹, 53% on Yb) those are 1.67 and 5.5, and for the highest (127 cm⁻¹, 74% on Te) 1.81 and 5.9. In our test, a finer set of wavevectors typically moved such a parameter by under 0.1, but by up to 0.4, and a frequency by up to 6%."]}}, "run_times": {"this_calculation": ["The learned potential PET-OMat, relaxation, and quasi-harmonic phonons in supercells (2-atom unit cell): 30 s on 4 vCPUs (AMD EPYC).", "r²SCAN+rVV10 single point, 7 runs: from 11 s (2 atoms, 15×15×15 k-mesh) to 4.6 min (8 atoms, 108 k-points) on 4 vCPUs (Intel Xeon), summing to 5.8 min.", "r²SCAN+rVV10 single point, 11 runs (8 atoms): from 94 s to 6.7 min (both of those: 128 k-points) on 16 vCPUs (Intel Xeon), summing to 39 min.", "Together these used 11 vCPU-hours."]}}